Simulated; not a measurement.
{"formula": "YCu3Ni4O12", "space_group": "Im-3", "property": "Bader charges", "method": {"name": "r²SCAN+U (U = 3 eV on Cu and 2.4 eV on Ni), with Bader's analysis of the density", "program": "our DFT code", "known_error": "In our tests on over 100 crystals, our DFT code's and VASP's mean charges of an element differed by 0.01 e in the median, and by about 0.3 e at most, in perchlorates, where our DFT code's match a calculation with all the electrons."}, "notes": ["A Bader charge is not an oxidation state: in a salt it's usually smaller, and in an alloy it also counts how the atoms share the space.", "Our own script averages the atoms' charges, and gives any maximum of the density on a bond between two like atoms of a non-metal or metalloid to those atoms.", "Electrons between the atoms, as in an electride, count as an atom's unless the density has a maximum there.", "The remaining notes are on the crystal's structure and ground state.", "r²SCAN+U can choose the wrong magnetic order, or give one to a crystal that really has none."], "caution": "The crystal's structure or ground state is in some doubt; see the notes after the results.", "structure": {"cell": {"a": 7.186}, "sites": [["Y", "2a", 0, 0, 0], ["Cu", "6b", 0, 0.5, 0.5], ["Ni", "8c", 0.25, 0.25, 0.25], ["O", "24g", 0, 0.171, 0.3058]], "relaxed_in": "r²SCAN+U (U = 3 eV on Cu and 2.4 eV on Ni)", "starting_structure": "a calculated one from the Materials Project"}, "values": {"mean_charges_e": {"Y": 2.27, "Cu": 1.3, "Ni": 1.48, "O": -1.01}, "mean_basin_volumes_Å3": {"Y": 11.4, "Cu": 8.7, "Ni": 7.1, "O": 10.0}}, "ground_state": {"method": "r²SCAN+U", "program": "our DFT code", "energy_above_hull_meV_per_atom": 38, "magnetic_order": "ferromagnetic"}, "notes_on_the_results": {"notes": ["The remaining notes are on the crystal's structure and ground state.", "The Ni ions lie on a symmetry axis and, by a rough count from the net moment, may have their d level partly filled, and no run started from a Jahn–Teller distortion that alternates from ion to ion. So r²SCAN+U could have missed a gap that needs such a distortion, or an order of the orbitals or charges.", "The crystal comes out as a metal with its U, which suits insulators: a U favours moments, and an order of charges or orbitals that would open a gap can be missed."]}, "run_times": {"this_property": ["Our DFT code, r²SCAN+U single point with Bader charges (20 atoms, 8×8×8 k-mesh, spin-polarised): 37 s on 16 vCPUs (Intel Xeon)."]}}